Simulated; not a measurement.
{"formula": "Rb2NaInF6", "space_group": "Fm-3m", "property": "orbital make-up of the electronic states", "method": {"name": "r²SCAN, with Löwdin's projections of the states", "program": "our DFT code", "known_error": "In our tests on 61 crystals, our DFT code and VASP agreed within 0.05 eV on a centre and 1 point on a share nine times in ten, but another choice of orbitals often changes a share by 10 to 60% of itself, and typically moves a centre by 0.1 eV, or by 0.3 for an early metal's d and 0.7 for a metal's p."}, "notes": ["Our DFT code projects the states on free atoms' orbitals, made orthogonal by Löwdin's method, and our own script averages over energy, so counts and shares are approximate.", "A shell's centre is the mean energy of the middle 80% of its filled states, over all its element's atoms, and its marks are the means around their 10% and 90% points. Its count includes its share of the bonds, so a formally empty shell has one too.", "What a shell has below the lowest energy that is counted, as in the 2s bands of N, O and F, is left out, so its count can be short.", "Energies are from the valence-band top, and states are counted down to −12 eV, or −17 for Rb 4p and In 5s. A shell may have gaps between its marks, so its centre is a mean and needn't be a level. Weight in a distant band can pull a mark far out, and the centre too.", "The shares of the highest filled and the lowest empty state are means over any states that are degenerate with them. Those within 0.3 eV can differ, since a flatter band nearby can outweigh that state.", "These states are calculated without spin–orbit coupling, which would split In 5p and Rb 4p.", "The remaining notes are on the crystal's structure and ground state.", "The gap of a halide in r²SCAN is typically 25 to 35% too narrow, by our tests."], "caution": "Some of these results are doubtful; see the notes after them.", "structure": {"cell": {"a": 8.658}, "sites": [["Rb", "8c", 0.25, 0.25, 0.25], ["Na", "4a", 0, 0, 0], ["In", "4b", 0.5, 0.5, 0.5], ["F", "24e", 0.2602, 0, 0]], "relaxed_in": "r²SCAN", "starting_structure": "a calculated one from the Materials Project"}, "values": {"filled_shells": {"Rb 4p": {"electrons_per_atom": 6.0, "centre_eV": -6.64, "lower_mark_eV": -6.7, "upper_mark_eV": -6.5}, "In 5s": {"electrons_per_atom": 0.4, "centre_eV": -3.47, "lower_mark_eV": -3.6, "upper_mark_eV": -3.4}, "In 5p": {"electrons_per_atom": 0.6, "centre_eV": -1.99, "lower_mark_eV": -4.9, "upper_mark_eV": -1.2}, "F 2p": {"electrons_per_atom": 5.7, "centre_eV": -0.74, "lower_mark_eV": -2.3, "upper_mark_eV": -0.1}}, "shares_within_0.3_eV_of_the_valence_band_top_percent": {"F 2p": 97, "the rest": 3}, "shares_within_0.3_eV_of_the_conduction_band_bottom_percent": {"In 5s": 25, "F 2p": 10, "the rest": 65}, "shares_of_the_highest_filled_state_percent": {"F 2p": 96, "the rest": 4}, "shares_of_the_lowest_empty_state_percent": {"In 5s": 23, "F 2p": 8, "the rest": 69}}, "ground_state": {"method": "r²SCAN", "program": "our DFT code", "energy_above_hull_meV_per_atom": 0, "magnetic_order": "none"}, "notes_on_the_results": {"notes": ["The highest energy at which Rb 4p holds most of the states is −6.44 eV, and the next band begins 2.65 eV above that.", "The rest of the states lies in shells that aren't named, such as most elements' outer s, or in no orbital, as between the atoms. At the conduction-band bottom it is so large that the named shells are a poor description. Most metals' empty p shells aren't projected on, so their neighbours' counts and shares take in part of that weight."]}, "run_times": {"this_property": ["Our DFT code, r²SCAN single point with density of states (10 atoms, 5×5×5 k-mesh, 11×11×11 k-mesh for the density of states): 7 s on 16 vCPUs (Intel Xeon)."]}}